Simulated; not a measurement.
{"subject": "Diffusion of one Ta adatom on Co(0001) under 1.5% of biaxial compression", "series": ["Adatoms on Co(0001) under 1.5% of biaxial compression, in which the adatom changes", "Ta adatoms on Co(0001), under strain, in which the biaxial strain changes"], "substrate": "The cell has Co₆₄ and one adatom, in 9.91 × 9.91 Å at 60°, and is 22.0 Å high. It was cut from the hcp crystal (a = 2.516 Å in RPBE, and r²SCAN+rVV10's c/a of 1.626), with close-packed rows along x, and its lowest 32 atoms are held. In RPBE the slab's moments of over 0.3 μB are all parallel. The clean slab was relaxed in each semilocal method, also from one random shake, which found nothing lower by over 0.02 eV. No other reconstruction was tried, whatever the real face does.", "method": {"RPBE": "Plane-wave PAW in the DFT code, with a cutoff of 420 eV (the middle of a smooth one), 3 × 3 k-points centred on Γ, Gaussian smearing of 0.15 eV extrapolated to zero, and a dipole correction. Spin is collinear, with a free moment. Each site and saddle is converged to 0.03 eV/Å on DFT's own forces, and each saddle's DFT curvature along its path is negative or nearly zero, unless a doubt says otherwise. Forces had an SCF tolerance of 1e-6 eV an atom, which is looser than the default. Each energy had the default, and the program's search for lower electronic states. In a magnetic slab that search keeps the order of the slab's moments.", "r²SCAN+rVV10": "Converged in the same way at its own lattice constant (-2.1%), with a cutoff of 510 eV. Its points began at RPBE's, and it had no search of its own for other sites or paths.", "search": "The learned potential PET-OMat-S v1.0.0, corrected to this case's 12 RPBE points, proposed the structures. From 6 unlike places it found 2 sites and traced 2 paths between sites, and 4 exchanges with one surface atom, of which DFT followed the lowest if it came within about 0.6 eV of the hops. Every energy here is DFT's, but which sites a saddle joins, and the stability of each point in other directions, rest on that corrected potential. An exchange that DFT didn't follow can still end far below the adatom's lowest site.", "left_out": "The energies have no zero-point or thermal part, and no spin–orbit coupling. The cell is neutral, and the surface has no defects but those named."}, "known_errors": ["No measurement on a strained, capped, alloyed or partly covered metal was compared. Against 87 measured barriers on flat faces, mostly of metals, r²SCAN+rVV10's median error is 26% (0.08 eV), more often too high than too low, which misses our mark of 20%. Between cases that share an adatom or a substrate and differ by over 0.1 eV, it has the right order in 169 of 186 pairs, with a mean error of 47% of the mean difference. The measurements have errors too, and those of different laboratories sometimes differ severalfold. On the 67 that all three have, the median errors are 25% in r²SCAN+rVV10, 26% in PBEsol and 19% in RPBE.", "Against 26 measured adsorption energies of metal atoms, nearly all on metals, r²SCAN+rVV10's median error is 26% (0.53 eV; always guessing the measured median gives 15%), and it binds too strongly in 21. That misses our mark of 10%.", "A harder search from other starts, begun on another potential, was made for 24 random cases of this sort. It changed none of 31 barriers by over 0.03 eV, and 2 more had a value in only one of the searches. Rearranged structures are only met by chance, and it met one over 0.1 eV below the usual search's lowest in 1 of those cases. In one its lowest site was 1.6 eV (20%) higher.", "In 15 random cases on flat metals, two more layers with a finer k-mesh and more vacuum changed barriers by a mean of 0.01 eV (2% of their mean size) and at most 0.03 eV, and adsorption energies by a mean of 0.04 eV (1% or less of their mean size) and at most 0.14 eV. In 1 case the larger cell gave no barrier. In one more the two cells' lowest sites were unlike structures, 2.8 eV apart.", "In 11 random cases on flat metals, a wider cell changed barriers by a mean of 0.01 eV (3% of their mean size) and at most 0.07 eV, and adsorption energies by a mean of 0.04 eV (1% of their mean size) and at most 0.11 eV. In one more the two cells' lowest sites were unlike structures, 1.1 eV apart."], "meanings": "An adsorption energy is from the clean slab and the free atom, and is negative where the atom binds. A barrier for hopping is the highest saddle on the lowest route that was found from the adatom's lowest site to a copy of it, less that site's energy. A structure counts as rearranged, and not as a site, if an atom of the slab has left its place, or if the adatom lies over 2 Å below where it would touch the slab from above (by covalent radii).", "energies_eV": {"barrier for hopping, in the easiest direction": {"RPBE": 0.263, "r²SCAN+rVV10": 0.205}, "adsorption energy": {"RPBE": -5.967, "r²SCAN+rVV10": -6.566}}, "rates_per_second": {"about": "At 25, 100, 250 and 400 °C, for crossing one copy of that saddle from the site that its barrier counts from, by transition-state theory with no tunnelling or recrossing. Every method takes RPBE's prefactors, which treat the adatom alone, on a held slab, as a quantum harmonic oscillator. The prefactors haven't been checked against measurements, and an error of 0.1 eV in a barrier changes a rate 49-fold at 25 °C and 5.6-fold at 400 °C.", "hopping, in the easiest direction": {"prefactor": "2.0e12, 2.0e12, 2.0e12, 2.0e12 (from vibrations of 2.2, 2.2 and 5.2 THz at the site, and 2.5 and 5.0 THz across the saddle)", "RPBE": "7.2e7, 5.6e8, 5.9e9, 2.2e10", "r²SCAN+rVV10": "6.9e8, 3.4e9, 2.1e10, 5.9e10"}}, "routes_in_RPBE": {"barrier for hopping, in the easiest direction": "Routes of this height span the whole plane. On the corrected potential one of them has 2 moves, of 1.4 and 1.4 Å, and advances by (1.2, 2.1) Å."}, "sites_and_saddles_in_RPBE": {"lowest site": {"place": "an hcp hollow (above an atom of the second layer)", "nearest_neighbours_A": "3 Co at 2.27", "height_over_the_clean_slab's_outermost_atom_A": 1.73, "most_displaced_atom_of_the_slab": "Co, by 0.08 Å", "adatom's_Bader_charge_e": 0.7, "adatom's_Hirshfeld_moment_muB_along_the_top_layer's": -0.74, "change_in_the_work_function_eV": -1.0, "atoms_around_the_adatom_A": "Ta 0.00 0.00 0.00; Co 0.00 1.51 -1.70; Co 1.30 -0.75 -1.70; Co -1.31 -0.75 -1.70; Co 2.46 1.42 -1.69; Co -2.46 1.42 -1.69; Co 0.00 -2.84 -1.69; Co 0.00 0.00 -3.72; Co 1.24 3.58 -1.73; Co 3.72 -0.72 -1.73; Co -1.24 3.58 -1.73; Co 2.48 -2.86 -1.73; Co -2.48 -2.86 -1.73; Co -3.72 -0.72 -1.73"}, "saddle of the hop": {"energy_over_the_lowest_site_eV": 0.263, "place": "0.3 Å from a bridge", "nearest_neighbours_A": "2 Co at 2.23, 1 Co at 2.46", "height_over_the_clean_slab's_outermost_atom_A": 1.75, "most_displaced_atom_of_the_slab": "Co, by 0.12 Å", "adatom's_Bader_charge_e": 0.68, "adatom's_Hirshfeld_moment_muB_along_the_top_layer's": -0.82, "change_in_the_work_function_eV": -1.0, "adatom's_rough_share_of_the_motion_along_the_path": 0.83, "atoms_around_the_adatom_A": "Ta 0.00 0.00 0.00; Co -0.92 1.01 -1.77; Co 0.42 -1.30 -1.76; Co 1.60 0.92 -1.62; Co -2.08 -1.20 -1.66; Co 0.37 3.08 -1.71; Co 2.85 -1.22 -1.72; Co -0.88 -0.51 -3.74; Co -3.35 0.93 -1.74; Co -0.87 -3.37 -1.74; Co 0.38 1.64 -3.74; Co 1.61 -0.50 -3.74; Co -2.11 3.08 -1.76; Co 1.61 -3.37 -1.76"}, "other site 1": {"energy_over_the_lowest_site_eV": 0.237, "place": "an fcc hollow (above no atom of the second layer)", "nearest_neighbours_A": "3 Co at 2.28", "height_over_the_clean_slab's_outermost_atom_A": 1.77, "most_displaced_atom_of_the_slab": "Co, by 0.07 Å", "adatom's_Bader_charge_e": 0.69, "adatom's_Hirshfeld_moment_muB_along_the_top_layer's": -0.8, "change_in_the_work_function_eV": -1.02, "atoms_around_the_adatom_A": "Ta 0.00 0.00 0.00; Co -1.29 0.74 -1.73; Co 0.00 -1.49 -1.73; Co 1.29 0.74 -1.73; Co -2.47 -1.43 -1.73; Co 0.00 2.85 -1.73; Co 2.47 -1.43 -1.73; Co -1.24 -0.72 -3.76; Co 0.00 1.43 -3.76; Co 1.24 -0.72 -3.76; Co -3.71 0.71 -1.77; Co -2.47 2.86 -1.77; Co -1.24 -3.57 -1.77; Co 1.24 -3.57 -1.77; Co 2.48 2.86 -1.77; Co 3.72 0.71 -1.77"}}, "clean_surface": {"work_function_eV": {"RPBE": 4.82, "r²SCAN+rVV10": 5.18}, "top_layer's_d_band_centre_from_the_Fermi_level_eV": {"RPBE": {"Co": -1.39}}, "largest_Hirshfeld_moment_of_an_atom_muB": {"RPBE": 1.73, "r²SCAN+rVV10": 1.85}}, "free_atom": {"moment_muB": {"RPBE": 3.0, "r²SCAN+rVV10": 3.0}}, "run_times": ["r²SCAN+rVV10 relaxation of a bulk metal in the DFT code (2 atoms): 14 s on 8 vCPUs (AMD EPYC).", "r²SCAN+rVV10 relaxation of a clean slab (64 atoms): 323 s on 16 vCPUs (AMD EPYC).", "RPBE relaxation of a bulk metal in the DFT code (2 atoms): 13 s on 8 vCPUs (AMD EPYC).", "RPBE relaxation of a clean slab, 2 runs (64 atoms): 67 to 298 s each on 16 vCPUs (Intel Xeon).", "search for sites and paths on the learned potential PET-OMat-S v1.0.0 (65 atoms): 127 s on 8 vCPUs (AMD EPYC).", "RPBE single points that steer the search in the DFT code, 2 runs (65 atoms): 211 to 216 s each on 16 vCPUs (AMD EPYC).", "search for sites and paths on the learned potential PET-OMat-S v1.0.0, corrected to the DFT points so far, 2 runs (65 atoms): 130 to 195 s each on 8 vCPUs (AMD EPYC).", "RPBE points that settle a minimum, and its search for lower states, in the DFT code, 2 runs (65 atoms): 239 to 490 s each on 16 vCPUs (AMD EPYC, Intel Xeon).", "RPBE points that settle a saddle, and its search for lower states, in the DFT code (65 atoms): 297 s on 16 vCPUs (AMD EPYC).", "RPBE single point of a clean slab, with the search for lower states, in the DFT code (64 atoms): 170 s on 16 vCPUs (AMD EPYC).", "RPBE states of a free atom in the DFT code (1 atoms): 17 s on 8 vCPUs (AMD EPYC).", "RPBE single points for the adatom's vibrations in the DFT code, 2 runs (65 atoms): 256 to 407 s each on 16 vCPUs (AMD EPYC, Intel Xeon).", "r²SCAN+rVV10 single point of a clean slab, with the search for lower states, in the DFT code (64 atoms): 349 s on 16 vCPUs (AMD EPYC).", "r²SCAN+rVV10 states of a free atom in the DFT code (1 atoms): 64 s on 8 vCPUs (AMD EPYC).", "r²SCAN+rVV10 points that settle a minimum, and its search for lower states, in the DFT code, 2 runs (65 atoms): 619 to 1,055 s each on 16 vCPUs (Intel Xeon).", "r²SCAN+rVV10 points that settle a saddle, and its search for lower states, in the DFT code (65 atoms): 690 s on 16 vCPUs (AMD EPYC)."]}